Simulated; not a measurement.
{"material": "amorphous DyLaO₃ on GaN", "family": "amorphous insulators on GaN and silicon carbide", "design": {"channel": "GaN", "host": "La", "guest": "Dy", "share": 0.5, "nitrogen": 0}, "what": "one periodic stack of amorphous DyLaO₃ and GaN(0001), with two interfaces", "formula": "Dy20Ga120La20H18N120O69", "method": "Quenched from the melt with the learned potential PET-MAD, and partly relaxed in r²SCAN (our DFT code) with the channel's inner planes held. The barriers use this stack's line-up, HSE06 edges for the channel, and dielectric-dependent PBE0 edges for the vibrating glass. The channel is two mirrored halves, whose backs are capped with hydrogen and face each other across a gap.", "check_against_measurements": {"summary": "Barriers for holes were compared with 18 photoemission values from three groups, mostly of simple oxides on GaN. A change of insulator within one group's values was 0.63 eV off, against 1.03 eV for predicting no change, but among the metal oxides alone it was hardly better than predicting no change. Barriers for electrons failed the same check (1.6 eV off, no better than no change), and oxynitrides, the interface's own dipole and the other properties are unchecked.", "properties": {"barrier for holes": {"bar": "missed, with an error in a change of 0.63 eV, where 0.5 was allowed and predicting no change gives 1.03", "least_change_taken_as_resolved": "0.65 eV"}}, "failed": {"barrier for electrons": "an error in a change of 1.63 eV, against a bar of 0.50 and 1.60 for predicting no change"}}, "known_limit": "Against 12 measured cases on GaN and SiC, ten of this method's conduction edges were within about 0.8 eV, as often high as low. MgO's was about 3 eV too low, and that of an oxide of Al and Ti 1.5 eV too high. So a change in the barrier for electrons between insulators was no better than predicting none. Where our DFT code holds a lanthanide's 4f shell in the core, it uses pslibrary's PAW files with an added f projector. That projector was set by agreement with VASP, so a repeat in VASP isn't wholly independent.", "caveats": ["The learned potential treated Dy as Y. DFT has Dy with its 4f shell in the core, so the edges leave out any 4f levels.", "By our own rule, a cell is partly crystallised if its cations' strongest Bragg peak is over half a perfect crystal's. Glassy ones have 0.15 to 0.4 of it, and some lie between.", "The hybrid's gaps of these glasses can miss those of real films by about 2 eV either way. Silica's is 9.9 eV against a measured 8.9 (Afanas'ev and Stesmans, 2000), and MgO's barriers on GaN are 2.3 eV for holes and 0.1 for electrons, against a measured 1.2 and 2.8 (Supardan and colleagues, 2019)."], "against_photoemission": "This very pair wasn't compared. In the check's La₂O₃ on GaN, the barrier for holes is 0.97 eV below one group's measured value. This design may miss by another amount.", "quench_ps": 13.8, "partly_crystallised": false, "strongest_bragg_peak_of_the_cations": 0.284, "barriers_ev": {"electrons": 1.708, "holes": 0.418}, "r2scan_gap_at_one_k_point_ev": 1.76, "largest_force_left_ev_angstrom": 0.114, "structure_from_learned_potential": {"lattice_angstrom": [[9.567, 5.524, 0.0], [-9.567, 5.524, 0.0], [0.0, 0.0, 49.005]], "sites_fractional": [["Ga", 0.0086, 0.496, 0.5737], ["Ga", 0.1697, 0.8326, 0.5645], ["Ga", 0.9984, 0.9938, 0.5735], ["Ga", 0.1737, 0.3323, 0.5735], ["Ga", 0.3429, 0.6709, 0.5752], ["Ga", 0.343, 0.1685, 0.5733], ["Ga", 0.5092, 0.5056, 0.576], ["Ga", 0.6696, 0.8353, 0.5725], ["Ga", 0.5025, 0.9999, 0.5741], ["Ga", 0.6672, 0.3355, 0.5628], ["Ga", 0.8384, 0.6633, 0.5723], ["Ga", 0.8336, 0.1712, 0.5736], ["N", 0.1726, 0.6661, 0.5597], ["N", 0.3375, 0.9997, 0.5593], ["N", 0.1704, 0.1619, 0.5608], ["N", 0.3397, 0.5027, 0.5609], ["N", 0.5029, 0.8359, 0.5596], ["N", 0.5019, 0.3389, 0.5579], ["N", 0.6738, 0.6686, 0.5599], ["N", 0.8358, 0.0042, 0.5599], ["N", 0.6653, 0.1661, 0.5588], ["N", 0.8418, 0.4983, 0.559], ["N", 0.0019, 0.8311, 0.5584], ["N", 0.0057, 0.3312, 0.5596], ["Ga", 0.1681, 0.6644, 0.5191], ["Ga", 0.3363, 0.0023, 0.5189], ["Ga", 0.1667, 0.1661, 0.5204], ["Ga", 0.3345, 0.5005, 0.5207], ["Ga", 0.5, 0.833, 0.52], ["Ga", 0.4976, 0.3348, 0.5184], ["Ga", 0.6664, 0.6664, 0.5201], ["Ga", 0.8333, 0.0004, 0.5201], ["Ga", 0.6668, 0.1638, 0.5186], ["Ga", 0.837, 0.5024, 0.5185], ["Ga", 0.9985, 0.8337, 0.5185], ["Ga", 0.0009, 0.3324, 0.52], ["N", 0.0, 0.5, 0.5065], ["N", 0.1667, 0.8333, 0.5065], ["N", 0.0, 0.0, 0.5065], ["N", 0.1667, 0.3333, 0.5065], ["N", 0.3333, 0.6667, 0.5065], ["N", 0.3333, 0.1667, 0.5065], ["N", 0.5, 0.5, 0.5065], ["N", 0.6667, 0.8333, 0.5065], ["N", 0.5, 0.0, 0.5065], ["N", 0.6667, 0.3333, 0.5065], ["N", 0.8333, 0.6667, 0.5065], ["N", 0.8333, 0.1667, 0.5065], ["Ga", 0.0, 0.5, 0.4665], ["Ga", 0.1667, 0.8333, 0.4665], ["Ga", 0.0, 0.0, 0.4665], ["Ga", 0.1667, 0.3333, 0.4665], ["Ga", 0.3333, 0.6667, 0.4665], ["Ga", 0.3333, 0.1667, 0.4665], ["Ga", 0.5, 0.5, 0.4665], ["Ga", 0.6667, 0.8333, 0.4665], ["Ga", 0.5, 0.0, 0.4665], ["Ga", 0.6667, 0.3333, 0.4665], ["Ga", 0.8333, 0.6667, 0.4665], ["Ga", 0.8333, 0.1667, 0.4665], ["N", 0.1667, 0.6667, 0.4535], ["N", 0.3333, 1.0, 0.4535], ["N", 0.1667, 0.1667, 0.4535], ["N", 0.3333, 0.5, 0.4535], ["N", 0.5, 0.8333, 0.4535], ["N", 0.5, 0.3333, 0.4535], ["N", 0.6667, 0.6667, 0.4535], ["N", 0.8333, 1.0, 0.4535], ["N", 0.6667, 0.1667, 0.4535], ["N", 0.8333, 0.5, 0.4535], ["N", 0.0, 0.8333, 0.4535], ["N", 1.0, 0.3333, 0.4535], ["Ga", 0.1667, 0.6667, 0.4135], ["Ga", 0.3333, 1.0, 0.4135], ["Ga", 0.1667, 0.1667, 0.4135], ["Ga", 0.3333, 0.5, 0.4135], ["Ga", 0.5, 0.8333, 0.4135], ["Ga", 0.5, 0.3333, 0.4135], ["Ga", 0.6667, 0.6667, 0.4135], ["Ga", 0.8333, 1.0, 0.4135], ["Ga", 0.6667, 0.1667, 0.4135], ["Ga", 0.8333, 0.5, 0.4135], ["Ga", 0.0, 0.8333, 0.4135], ["Ga", 1.0, 0.3333, 0.4135], ["N", 0.0, 0.5, 0.4005], ["N", 0.1667, 0.8333, 0.4005], ["N", 0.0, 0.0, 0.4005], ["N", 0.1667, 0.3333, 0.4005], ["N", 0.3333, 0.6667, 0.4005], ["N", 0.3333, 0.1667, 0.4005], ["N", 0.5, 0.5, 0.4005], ["N", 0.6667, 0.8333, 0.4005], ["N", 0.5, 0.0, 0.4005], ["N", 0.6667, 0.3333, 0.4005], ["N", 0.8333, 0.6667, 0.4005], ["N", 0.8333, 0.1667, 0.4005], ["Ga", 0.0, 0.5, 0.3606], ["Ga", 0.1667, 0.8333, 0.3606], ["Ga", 0.0, 0.0, 0.3606], ["Ga", 0.1667, 0.3333, 0.3606], ["Ga", 0.3333, 0.6667, 0.3606], ["Ga", 0.3333, 0.1667, 0.3606], ["Ga", 0.5, 0.5, 0.3606], ["Ga", 0.6667, 0.8333, 0.3606], ["Ga", 0.5, 0.0, 0.3606], ["Ga", 0.6667, 0.3333, 0.3606], ["Ga", 0.8333, 0.6667, 0.3606], ["Ga", 0.8333, 0.1667, 0.3606], ["N", 0.1667, 0.6667, 0.3475], ["N", 0.3333, 1.0, 0.3475], ["N", 0.1667, 0.1667, 0.3475], ["N", 0.3333, 0.5, 0.3475], ["N", 0.5, 0.8333, 0.3475], ["N", 0.5, 0.3333, 0.3475], ["N", 0.6667, 0.6667, 0.3475], ["N", 0.8333, 1.0, 0.3475], ["N", 0.6667, 0.1667, 0.3475], ["N", 0.8333, 0.5, 0.3475], ["N", 0.0, 0.8333, 0.3475], ["N", 1.0, 0.3333, 0.3475], ["H", 0.3333, 1.0, 0.3267], ["H", 0.1667, 0.1667, 0.3267], ["H", 0.3333, 0.5, 0.3267], ["H", 0.5, 0.8333, 0.3267], ["H", 0.6667, 0.6667, 0.3267], ["H", 0.6667, 0.1667, 0.3267], ["H", 0.8333, 0.5, 0.3267], ["H", 0.0, 0.8333, 0.3267], ["H", 1.0, 0.3333, 0.3267], ["Ga", 0.9965, 0.4985, 0.0021], ["Ga", 0.1655, 0.8322, 0.0073], ["Ga", 0.9975, 0.0015, 0.001], ["Ga", 0.168, 0.3323, 0.9998], ["Ga", 0.3302, 0.6621, 0.9988], ["Ga", 0.3244, 0.1616, 0.0001], ["Ga", 0.4996, 0.4973, 0.9951], ["Ga", 0.6628, 0.8318, 0.9994], ["Ga", 0.4955, 0.9929, 0.9972], ["Ga", 0.6605, 0.3285, 0.0005], ["Ga", 0.8317, 0.669, 0.9999], ["Ga", 0.8316, 0.1643, 0.0074], ["N", 0.1652, 0.6644, 0.0139], ["N", 0.3345, 0.9986, 0.0133], ["N", 0.1627, 0.1654, 0.0143], ["N", 0.3354, 0.4991, 0.0121], ["N", 0.4957, 0.8306, 0.0125], ["N", 0.4943, 0.3296, 0.0121], ["N", 0.6635, 0.6649, 0.012], ["N", 0.8281, 0.9961, 0.0144], ["N", 0.6611, 0.1608, 0.0127], ["N", 0.8275, 0.4986, 0.0131], ["N", 0.9987, 0.8337, 0.0137], ["N", 0.9993, 0.3322, 0.0138], ["Ga", 0.1677, 0.6654, 0.054], ["Ga", 0.3357, 0.0019, 0.0536], ["Ga", 0.1666, 0.167, 0.0534], ["Ga", 0.3351, 0.5002, 0.0521], ["Ga", 0.4995, 0.8331, 0.0523], ["Ga", 0.4988, 0.3342, 0.0522], ["Ga", 0.6649, 0.6655, 0.0521], ["Ga", 0.8323, 0.9975, 0.0542], ["Ga", 0.664, 0.1657, 0.0535], ["Ga", 0.8321, 0.5001, 0.0531], ["Ga", 0.9982, 0.8332, 0.054], ["Ga", 0.002, 0.3343, 0.054], ["N", 0.0, 0.5, 0.0661], ["N", 0.1667, 0.8333, 0.0661], ["N", 0.0, 0.0, 0.0661], ["N", 0.1667, 0.3333, 0.0661], ["N", 0.3333, 0.6667, 0.0661], ["N", 0.3333, 0.1667, 0.0661], ["N", 0.5, 0.5, 0.0661], ["N", 0.6667, 0.8333, 0.0661], ["N", 0.5, 0.0, 0.0661], ["N", 0.6667, 0.3333, 0.0661], ["N", 0.8333, 0.6667, 0.0661], ["N", 0.8333, 0.1667, 0.0661], ["Ga", 0.0, 0.5, 0.106], ["Ga", 0.1667, 0.8333, 0.106], ["Ga", 0.0, 0.0, 0.106], ["Ga", 0.1667, 0.3333, 0.106], ["Ga", 0.3333, 0.6667, 0.106], ["Ga", 0.3333, 0.1667, 0.106], ["Ga", 0.5, 0.5, 0.106], ["Ga", 0.6667, 0.8333, 0.106], ["Ga", 0.5, 0.0, 0.106], ["Ga", 0.6667, 0.3333, 0.106], ["Ga", 0.8333, 0.6667, 0.106], ["Ga", 0.8333, 0.1667, 0.106], ["N", 0.1667, 0.6667, 0.1191], ["N", 0.3333, 1.0, 0.1191], ["N", 0.1667, 0.1667, 0.1191], ["N", 0.3333, 0.5, 0.1191], ["N", 0.5, 0.8333, 0.1191], ["N", 0.5, 0.3333, 0.1191], ["N", 0.6667, 0.6667, 0.1191], ["N", 0.8333, 1.0, 0.1191], ["N", 0.6667, 0.1667, 0.1191], ["N", 0.8333, 0.5, 0.1191], ["N", 0.0, 0.8333, 0.1191], ["N", 1.0, 0.3333, 0.1191], ["Ga", 0.1667, 0.6667, 0.159], ["Ga", 0.3333, 1.0, 0.159], ["Ga", 0.1667, 0.1667, 0.159], ["Ga", 0.3333, 0.5, 0.159], ["Ga", 0.5, 0.8333, 0.159], ["Ga", 0.5, 0.3333, 0.159], ["Ga", 0.6667, 0.6667, 0.159], ["Ga", 0.8333, 1.0, 0.159], ["Ga", 0.6667, 0.1667, 0.159], ["Ga", 0.8333, 0.5, 0.159], ["Ga", 0.0, 0.8333, 0.159], ["Ga", 1.0, 0.3333, 0.159], ["N", 0.0, 0.5, 0.1721], ["N", 0.1667, 0.8333, 0.1721], ["N", 0.0, 0.0, 0.1721], ["N", 0.1667, 0.3333, 0.1721], ["N", 0.3333, 0.6667, 0.1721], ["N", 0.3333, 0.1667, 0.1721], ["N", 0.5, 0.5, 0.1721], ["N", 0.6667, 0.8333, 0.1721], ["N", 0.5, 0.0, 0.1721], ["N", 0.6667, 0.3333, 0.1721], ["N", 0.8333, 0.6667, 0.1721], ["N", 0.8333, 0.1667, 0.1721], ["Ga", 0.0, 0.5, 0.212], ["Ga", 0.1667, 0.8333, 0.212], ["Ga", 0.0, 0.0, 0.212], ["Ga", 0.1667, 0.3333, 0.212], ["Ga", 0.3333, 0.6667, 0.212], ["Ga", 0.3333, 0.1667, 0.212], ["Ga", 0.5, 0.5, 0.212], ["Ga", 0.6667, 0.8333, 0.212], ["Ga", 0.5, 0.0, 0.212], ["Ga", 0.6667, 0.3333, 0.212], ["Ga", 0.8333, 0.6667, 0.212], ["Ga", 0.8333, 0.1667, 0.212], ["N", 0.1667, 0.6667, 0.2251], ["N", 0.3333, 1.0, 0.2251], ["N", 0.1667, 0.1667, 0.2251], ["N", 0.3333, 0.5, 0.2251], ["N", 0.5, 0.8333, 0.2251], ["N", 0.5, 0.3333, 0.2251], ["N", 0.6667, 0.6667, 0.2251], ["N", 0.8333, 1.0, 0.2251], ["N", 0.6667, 0.1667, 0.2251], ["N", 0.8333, 0.5, 0.2251], ["N", 0.0, 0.8333, 0.2251], ["N", 1.0, 0.3333, 0.2251], ["H", 0.3333, 1.0, 0.2459], ["H", 0.1667, 0.1667, 0.2459], ["H", 0.3333, 0.5, 0.2459], ["H", 0.5, 0.8333, 0.2459], ["H", 0.6667, 0.6667, 0.2459], ["H", 0.6667, 0.1667, 0.2459], ["H", 0.8333, 0.5, 0.2459], ["H", 0.0, 0.8333, 0.2459], ["H", 1.0, 0.3333, 0.2459], ["O", 0.2896, 0.1249, 0.9639], ["La", 0.4956, 0.5642, 0.7035], ["O", 0.9096, 0.4507, 0.9103], ["O", 0.1914, 0.1209, 0.8508], ["O", 0.6906, 0.6796, 0.6766], ["O", 0.9703, 0.5247, 0.7116], ["O", 0.9989, 0.9657, 0.9101], ["La", 0.8402, 0.423, 0.7536], ["Dy", 0.7788, 0.894, 0.6991], ["O", 0.9914, 0.0808, 0.7085], ["La", 0.5364, 0.9087, 0.7476], ["La", 0.9854, 0.3898, 0.8155], ["Dy", 0.1601, 0.1724, 0.8084], ["O", 0.7707, 0.961, 0.8553], ["O", 0.5676, 0.9718, 0.7979], ["O", 0.5158, 0.495, 0.958], ["O", 0.2848, 0.1524, 0.7118], ["O", 0.0397, 0.3229, 0.6675], ["O", 0.2543, 0.4841, 0.7191], ["O", 0.8632, 0.6497, 0.6088], ["O", 0.0477, 0.5078, 0.61], ["Dy", 0.8309, 0.6068, 0.6937], ["O", 0.2896, 0.9428, 0.8026], ["La", 0.5159, 0.2107, 0.7039], ["O", 0.9924, 0.4989, 0.9653], ["O", 0.1613, 0.3266, 0.9631], ["O", 0.951, 0.1508, 0.804], ["La", 0.8092, 0.2739, 0.8815], ["Dy", 0.3652, 0.311, 0.6353], ["O", 0.8376, 0.6902, 0.8495], ["Dy", 0.2142, 0.5068, 0.6371], ["O", 0.4604, 0.088, 0.7522], ["La", 0.9663, 0.1331, 0.6336], ["O", 0.6629, 0.8453, 0.962], ["O", 0.8158, 0.3944, 0.8463], ["O", 0.165, 0.1374, 0.6598], ["O", 0.4748, 0.2692, 0.8233], ["Dy", 0.8286, 0.8353, 0.937], ["La", 0.2804, 0.5133, 0.8559], ["Dy", 0.5129, 0.136, 0.7957], ["Dy", 0.6618, 0.7286, 0.8593], ["O", 0.4078, 0.1852, 0.6078], ["O", 0.9628, 0.9511, 0.6096], ["O", 0.4933, 0.4774, 0.8681], ["O", 0.8356, 0.4619, 0.6599], ["O", 0.645, 0.7233, 0.9074], ["O", 0.3312, 0.5756, 0.9062], ["La", 0.7736, 0.73, 0.7656], ["La", 0.3047, 0.4842, 0.7672], ["O", 0.9711, 0.7811, 0.6628], ["O", 0.8939, 0.7959, 0.7203], ["Dy", 0.3569, 0.7865, 0.8103], ["O", 0.4832, 0.9857, 0.9594], ["O", 0.1525, 0.6325, 0.8276], ["O", 0.191, 0.6586, 0.6636], ["Dy", 0.4086, 0.2434, 0.8665], ["La", 0.4834, 0.7993, 0.9339], ["Dy", 0.1071, 0.9602, 0.6889], ["La", 0.9573, 0.1637, 0.7528], ["O", 0.6554, 0.1496, 0.6698], ["O", 0.6709, 0.4383, 0.7197], ["O", 0.2037, 0.2198, 0.7649], ["O", 0.316, 0.6598, 0.9617], ["La", 0.0359, 0.7828, 0.8211], ["O", 0.5489, 0.8064, 0.7063], ["O", 0.2061, 0.8575, 0.7155], ["La", 0.6997, 0.4802, 0.8237], ["O", 0.8534, 0.6866, 0.9623], ["O", 0.017, 0.234, 0.9123], ["O", 0.6981, 0.7421, 0.8092], ["O", 0.3392, 0.4532, 0.6659], ["O", 0.511, 0.2988, 0.6635], ["Dy", 0.8268, 0.497, 0.9447], ["O", 0.3569, 0.6886, 0.6126], ["O", 0.8193, 0.1954, 0.6101], ["O", 0.755, 0.9384, 0.7597], ["Dy", 0.004, 0.6319, 0.6379], ["O", 0.3522, 0.7216, 0.7679], ["La", 0.4719, 0.1689, 0.9359], ["O", 0.3401, 0.2609, 0.9105], ["Dy", 0.1803, 0.2793, 0.6933], ["O", 0.1844, 0.3235, 0.6112], ["O", 0.4592, 0.7211, 0.8427], ["O", 0.5289, 0.4973, 0.6125], ["Dy", 0.4701, 0.4967, 0.9147], ["O", 0.5398, 0.5929, 0.7506], ["Dy", 0.7486, 0.9577, 0.8101], ["La", 0.536, 0.8742, 0.6402], ["O", 0.9715, 0.0008, 0.965], ["O", 0.6623, 0.3141, 0.9629], ["Dy", 0.1904, 0.6515, 0.7069], ["O", 0.7972, 0.2169, 0.7283], ["O", 0.0291, 0.3243, 0.8582], ["O", 0.2372, 0.402, 0.8132], ["O", 0.8801, 0.611, 0.7894], ["Dy", 0.8633, 0.3141, 0.6868], ["La", 0.6412, 0.2535, 0.6306], ["Dy", 0.1337, 0.1488, 0.9374], ["O", 0.7292, 0.31, 0.7928], ["Dy", 0.7832, 0.7615, 0.6334], ["O", 0.657, 0.8248, 0.6097], ["La", 0.9954, 0.0944, 0.8738], ["La", 0.2159, 0.0006, 0.7537], ["O", 0.0343, 0.3966, 0.7676], ["La", 0.1185, 0.4569, 0.9316], ["O", 0.5536, 0.1925, 0.8907], ["O", 0.5195, 0.0138, 0.6114], ["O", 0.7821, 0.9446, 0.6574], ["O", 0.0333, 0.9378, 0.7892]]}, "structure_after_r2scan": {"lattice_angstrom": [[9.567, 5.524, 0.0], [-9.567, 5.524, 0.0], [0.0, 0.0, 49.005]], "sites_fractional": [["Ga", 0.0067, 0.4975, 0.5742], ["Ga", 0.1684, 0.8332, 0.5653], ["Ga", 0.997, 0.9967, 0.5739], ["Ga", 0.1722, 0.3346, 0.5738], ["Ga", 0.3415, 0.6715, 0.5754], ["Ga", 0.3398, 0.1682, 0.5738], ["Ga", 0.5068, 0.5039, 0.5762], ["Ga", 0.6678, 0.8358, 0.5728], ["Ga", 0.5013, 0.0003, 0.5741], ["Ga", 0.6669, 0.3354, 0.5634], ["Ga", 0.8364, 0.6651, 0.5727], ["Ga", 0.8314, 0.1724, 0.5735], ["N", 0.1714, 0.6668, 0.5597], ["N", 0.3362, 0.0004, 0.5593], ["N", 0.1689, 0.1641, 0.5609], ["N", 0.3389, 0.5036, 0.561], ["N", 0.5014, 0.8363, 0.5595], ["N", 0.5007, 0.3373, 0.5583], ["N", 0.6714, 0.6686, 0.56], ["N", 0.8338, 0.005, 0.5598], ["N", 0.6637, 0.1659, 0.5584], ["N", 0.8403, 0.4998, 0.5593], ["N", 0.001, 0.8332, 0.5588], ["N", 0.0046, 0.3334, 0.5597], ["Ga", 0.1681, 0.6647, 0.5195], ["Ga", 0.336, 0.0023, 0.5192], ["Ga", 0.1664, 0.1664, 0.5208], ["Ga", 0.3344, 0.5007, 0.521], ["Ga", 0.4998, 0.8331, 0.5202], ["Ga", 0.4974, 0.3346, 0.5189], ["Ga", 0.6661, 0.6664, 0.5204], ["Ga", 0.8331, 0.0006, 0.5203], ["Ga", 0.6665, 0.1639, 0.5187], ["Ga", 0.837, 0.5026, 0.519], ["Ga", 0.9985, 0.8341, 0.5189], ["Ga", 0.001, 0.3329, 0.5202], ["N", 0.0, 0.5, 0.5065], ["N", 0.1667, 0.8333, 0.5065], ["N", 0.0, 0.0, 0.5065], ["N", 0.1667, 0.3333, 0.5065], ["N", 0.3333, 0.6667, 0.5065], ["N", 0.3333, 0.1667, 0.5065], ["N", 0.5, 0.5, 0.5065], ["N", 0.6667, 0.8333, 0.5065], ["N", 0.5, 0.0, 0.5065], ["N", 0.6667, 0.3333, 0.5065], ["N", 0.8333, 0.6667, 0.5065], ["N", 0.8333, 0.1667, 0.5065], ["Ga", 0.0, 0.5, 0.4665], ["Ga", 0.1667, 0.8333, 0.4665], ["Ga", 0.0, 0.0, 0.4665], ["Ga", 0.1667, 0.3333, 0.4665], ["Ga", 0.3333, 0.6667, 0.4665], ["Ga", 0.3333, 0.1667, 0.4665], ["Ga", 0.5, 0.5, 0.4665], ["Ga", 0.6667, 0.8333, 0.4665], ["Ga", 0.5, 0.0, 0.4665], ["Ga", 0.6667, 0.3333, 0.4665], ["Ga", 0.8333, 0.6667, 0.4665], ["Ga", 0.8333, 0.1667, 0.4665], ["N", 0.1667, 0.6667, 0.4535], ["N", 0.3333, 1.0, 0.4535], ["N", 0.1667, 0.1667, 0.4535], ["N", 0.3333, 0.5, 0.4535], ["N", 0.5, 0.8333, 0.4535], ["N", 0.5, 0.3333, 0.4535], ["N", 0.6667, 0.6667, 0.4535], ["N", 0.8333, 1.0, 0.4535], ["N", 0.6667, 0.1667, 0.4535], ["N", 0.8333, 0.5, 0.4535], ["N", 0.0, 0.8333, 0.4535], ["N", 1.0, 0.3333, 0.4535], ["Ga", 0.1667, 0.6667, 0.4135], ["Ga", 0.3333, 1.0, 0.4135], ["Ga", 0.1667, 0.1667, 0.4135], ["Ga", 0.3333, 0.5, 0.4135], ["Ga", 0.5, 0.8333, 0.4135], ["Ga", 0.5, 0.3333, 0.4135], ["Ga", 0.6667, 0.6667, 0.4135], ["Ga", 0.8333, 1.0, 0.4135], ["Ga", 0.6667, 0.1667, 0.4135], ["Ga", 0.8333, 0.5, 0.4135], ["Ga", 0.0, 0.8333, 0.4135], ["Ga", 1.0, 0.3333, 0.4135], ["N", 0.0, 0.5, 0.4005], ["N", 0.1667, 0.8333, 0.4005], ["N", 0.0, 0.0, 0.4005], ["N", 0.1667, 0.3333, 0.4005], ["N", 0.3333, 0.6667, 0.4005], ["N", 0.3333, 0.1667, 0.4005], ["N", 0.5, 0.5, 0.4005], ["N", 0.6667, 0.8333, 0.4005], ["N", 0.5, 0.0, 0.4005], ["N", 0.6667, 0.3333, 0.4005], ["N", 0.8333, 0.6667, 0.4005], ["N", 0.8333, 0.1667, 0.4005], ["Ga", 0.0, 0.5, 0.3606], ["Ga", 0.1667, 0.8333, 0.3606], ["Ga", 0.0, 0.0, 0.3606], ["Ga", 0.1667, 0.3333, 0.3606], ["Ga", 0.3333, 0.6667, 0.3606], ["Ga", 0.3333, 0.1667, 0.3606], ["Ga", 0.5, 0.5, 0.3606], ["Ga", 0.6667, 0.8333, 0.3606], ["Ga", 0.5, 0.0, 0.3606], ["Ga", 0.6667, 0.3333, 0.3606], ["Ga", 0.8333, 0.6667, 0.3606], ["Ga", 0.8333, 0.1667, 0.3606], ["N", 0.1667, 0.6667, 0.3475], ["N", 0.3333, 1.0, 0.3475], ["N", 0.1667, 0.1667, 0.3475], ["N", 0.3333, 0.5, 0.3475], ["N", 0.5, 0.8333, 0.3475], ["N", 0.5, 0.3333, 0.3475], ["N", 0.6667, 0.6667, 0.3475], ["N", 0.8333, 1.0, 0.3475], ["N", 0.6667, 0.1667, 0.3475], ["N", 0.8333, 0.5, 0.3475], ["N", 0.0, 0.8333, 0.3475], ["N", 1.0, 0.3333, 0.3475], ["H", 0.3333, 1.0, 0.3267], ["H", 0.1667, 0.1667, 0.3267], ["H", 0.3333, 0.5, 0.3267], ["H", 0.5, 0.8333, 0.3267], ["H", 0.6667, 0.6667, 0.3267], ["H", 0.6667, 0.1667, 0.3267], ["H", 0.8333, 0.5, 0.3267], ["H", 0.0, 0.8333, 0.3267], ["H", 1.0, 0.3333, 0.3267], ["Ga", 0.9954, 0.5012, 0.0014], ["Ga", 0.1657, 0.8333, 0.0065], ["Ga", 0.9967, 0.0036, 0.0005], ["Ga", 0.1682, 0.3354, 0.9991], ["Ga", 0.3309, 0.6637, 0.9984], ["Ga", 0.3216, 0.1618, 0.9999], ["Ga", 0.5026, 0.4962, 0.9942], ["Ga", 0.6608, 0.8336, 0.9991], ["Ga", 0.4946, 0.9957, 0.9968], ["Ga", 0.6616, 0.3284, 0.0004], ["Ga", 0.8324, 0.673, 0.9997], ["Ga", 0.8315, 0.165, 0.0066], ["N", 0.1652, 0.6655, 0.0137], ["N", 0.3333, 0.0001, 0.0133], ["N", 0.1614, 0.1679, 0.0141], ["N", 0.338, 0.5005, 0.0116], ["N", 0.4945, 0.8327, 0.0125], ["N", 0.4941, 0.3289, 0.0119], ["N", 0.6626, 0.6662, 0.0117], ["N", 0.827, 0.9968, 0.0145], ["N", 0.6615, 0.1611, 0.013], ["N", 0.8268, 0.5013, 0.0131], ["N", 0.9998, 0.8366, 0.0136], ["N", 0.9986, 0.3346, 0.0133], ["Ga", 0.1677, 0.6656, 0.0536], ["Ga", 0.3356, 0.002, 0.0533], ["Ga", 0.1663, 0.1674, 0.0531], ["Ga", 0.3357, 0.5004, 0.0515], ["Ga", 0.4993, 0.8335, 0.0521], ["Ga", 0.4987, 0.3341, 0.0519], ["Ga", 0.6644, 0.6655, 0.0518], ["Ga", 0.832, 0.9977, 0.0539], ["Ga", 0.6641, 0.1655, 0.0533], ["Ga", 0.8319, 0.5004, 0.0528], ["Ga", 0.9984, 0.8335, 0.0537], ["Ga", 0.0019, 0.3345, 0.0535], ["N", 0.0, 0.5, 0.0661], ["N", 0.1667, 0.8333, 0.0661], ["N", 0.0, 0.0, 0.0661], ["N", 0.1667, 0.3333, 0.0661], ["N", 0.3333, 0.6667, 0.0661], ["N", 0.3333, 0.1667, 0.0661], ["N", 0.5, 0.5, 0.0661], ["N", 0.6667, 0.8333, 0.0661], ["N", 0.5, 0.0, 0.0661], ["N", 0.6667, 0.3333, 0.0661], ["N", 0.8333, 0.6667, 0.0661], ["N", 0.8333, 0.1667, 0.0661], ["Ga", 0.0, 0.5, 0.106], ["Ga", 0.1667, 0.8333, 0.106], ["Ga", 0.0, 0.0, 0.106], ["Ga", 0.1667, 0.3333, 0.106], ["Ga", 0.3333, 0.6667, 0.106], ["Ga", 0.3333, 0.1667, 0.106], ["Ga", 0.5, 0.5, 0.106], ["Ga", 0.6667, 0.8333, 0.106], ["Ga", 0.5, 0.0, 0.106], ["Ga", 0.6667, 0.3333, 0.106], ["Ga", 0.8333, 0.6667, 0.106], ["Ga", 0.8333, 0.1667, 0.106], ["N", 0.1667, 0.6667, 0.1191], ["N", 0.3333, 1.0, 0.1191], ["N", 0.1667, 0.1667, 0.1191], ["N", 0.3333, 0.5, 0.1191], ["N", 0.5, 0.8333, 0.1191], ["N", 0.5, 0.3333, 0.1191], ["N", 0.6667, 0.6667, 0.1191], ["N", 0.8333, 1.0, 0.1191], ["N", 0.6667, 0.1667, 0.1191], ["N", 0.8333, 0.5, 0.1191], ["N", 0.0, 0.8333, 0.1191], ["N", 1.0, 0.3333, 0.1191], ["Ga", 0.1667, 0.6667, 0.159], ["Ga", 0.3333, 1.0, 0.159], ["Ga", 0.1667, 0.1667, 0.159], ["Ga", 0.3333, 0.5, 0.159], ["Ga", 0.5, 0.8333, 0.159], ["Ga", 0.5, 0.3333, 0.159], ["Ga", 0.6667, 0.6667, 0.159], ["Ga", 0.8333, 1.0, 0.159], ["Ga", 0.6667, 0.1667, 0.159], ["Ga", 0.8333, 0.5, 0.159], ["Ga", 0.0, 0.8333, 0.159], ["Ga", 1.0, 0.3333, 0.159], ["N", 0.0, 0.5, 0.1721], ["N", 0.1667, 0.8333, 0.1721], ["N", 0.0, 0.0, 0.1721], ["N", 0.1667, 0.3333, 0.1721], ["N", 0.3333, 0.6667, 0.1721], ["N", 0.3333, 0.1667, 0.1721], ["N", 0.5, 0.5, 0.1721], ["N", 0.6667, 0.8333, 0.1721], ["N", 0.5, 0.0, 0.1721], ["N", 0.6667, 0.3333, 0.1721], ["N", 0.8333, 0.6667, 0.1721], ["N", 0.8333, 0.1667, 0.1721], ["Ga", 0.0, 0.5, 0.212], ["Ga", 0.1667, 0.8333, 0.212], ["Ga", 0.0, 0.0, 0.212], ["Ga", 0.1667, 0.3333, 0.212], ["Ga", 0.3333, 0.6667, 0.212], ["Ga", 0.3333, 0.1667, 0.212], ["Ga", 0.5, 0.5, 0.212], ["Ga", 0.6667, 0.8333, 0.212], ["Ga", 0.5, 0.0, 0.212], ["Ga", 0.6667, 0.3333, 0.212], ["Ga", 0.8333, 0.6667, 0.212], ["Ga", 0.8333, 0.1667, 0.212], ["N", 0.1667, 0.6667, 0.2251], ["N", 0.3333, 1.0, 0.2251], ["N", 0.1667, 0.1667, 0.2251], ["N", 0.3333, 0.5, 0.2251], ["N", 0.5, 0.8333, 0.2251], ["N", 0.5, 0.3333, 0.2251], ["N", 0.6667, 0.6667, 0.2251], ["N", 0.8333, 1.0, 0.2251], ["N", 0.6667, 0.1667, 0.2251], ["N", 0.8333, 0.5, 0.2251], ["N", 0.0, 0.8333, 0.2251], ["N", 1.0, 0.3333, 0.2251], ["H", 0.3333, 1.0, 0.2459], ["H", 0.1667, 0.1667, 0.2459], ["H", 0.3333, 0.5, 0.2459], ["H", 0.5, 0.8333, 0.2459], ["H", 0.6667, 0.6667, 0.2459], ["H", 0.6667, 0.1667, 0.2459], ["H", 0.8333, 0.5, 0.2459], ["H", 0.0, 0.8333, 0.2459], ["H", 1.0, 0.3333, 0.2459], ["O", 0.2787, 0.1254, 0.9639], ["La", 0.4839, 0.5804, 0.7038], ["O", 0.8997, 0.4622, 0.9108], ["O", 0.178, 0.1418, 0.8511], ["O", 0.6786, 0.6947, 0.6762], ["O", 0.9567, 0.5399, 0.711], ["O", 0.9889, 0.9745, 0.9098], ["La", 0.8277, 0.4442, 0.7538], ["Dy", 0.7614, 0.9093, 0.6989], ["O", 0.9713, 0.0995, 0.7087], ["La", 0.513, 0.8993, 0.7486], ["La", 0.969, 0.4066, 0.8163], ["Dy", 0.1434, 0.1893, 0.8082], ["O", 0.7552, 0.9759, 0.8565], ["O", 0.5474, 0.9832, 0.8002], ["O", 0.529, 0.4815, 0.9571], ["O", 0.2704, 0.1609, 0.7127], ["O", 0.0326, 0.3366, 0.6676], ["O", 0.2403, 0.4987, 0.7193], ["O", 0.8612, 0.6597, 0.6091], ["O", 0.0422, 0.5167, 0.6105], ["Dy", 0.8159, 0.6196, 0.6939], ["O", 0.272, 0.9605, 0.8032], ["La", 0.5071, 0.2187, 0.7059], ["O", 0.9885, 0.5136, 0.9649], ["O", 0.1611, 0.3365, 0.9625], ["O", 0.9363, 0.1689, 0.8054], ["La", 0.7926, 0.2835, 0.8819], ["Dy", 0.3518, 0.3111, 0.6366], ["O", 0.8178, 0.7028, 0.85], ["Dy", 0.2065, 0.5139, 0.6382], ["O", 0.4458, 0.0939, 0.7524], ["La", 0.9607, 0.1458, 0.6344], ["O", 0.6556, 0.8484, 0.962], ["O", 0.7904, 0.3972, 0.8465], ["O", 0.1512, 0.1466, 0.6611], ["O", 0.4595, 0.2815, 0.8235], ["Dy", 0.8219, 0.8419, 0.9369], ["La", 0.2668, 0.5227, 0.8565], ["Dy", 0.4992, 0.1491, 0.7955], ["Dy", 0.6459, 0.7441, 0.8594], ["O", 0.3899, 0.1804, 0.6089], ["O", 0.9597, 0.9625, 0.61], ["O", 0.4809, 0.4872, 0.8689], ["O", 0.8201, 0.47, 0.6604], ["O", 0.6323, 0.7347, 0.9082], ["O", 0.3216, 0.5827, 0.9067], ["La", 0.7626, 0.7561, 0.7665], ["La", 0.2831, 0.5017, 0.7673], ["O", 0.9626, 0.789, 0.6632], ["O", 0.8797, 0.8141, 0.7193], ["Dy", 0.3353, 0.8019, 0.812], ["O", 0.4772, 0.9939, 0.9595], ["O", 0.1294, 0.6507, 0.8284], ["O", 0.1827, 0.6671, 0.6639], ["Dy", 0.395, 0.2537, 0.8666], ["La", 0.4772, 0.8109, 0.9331], ["Dy", 0.0873, 0.9678, 0.6907], ["La", 0.9394, 0.1814, 0.7533], ["O", 0.6532, 0.1582, 0.67], ["O", 0.6486, 0.4583, 0.72], ["O", 0.1849, 0.2386, 0.7648], ["O", 0.3174, 0.6633, 0.9615], ["La", 0.0168, 0.7996, 0.8216], ["O", 0.5305, 0.8247, 0.7034], ["O", 0.1861, 0.8665, 0.716], ["La", 0.6808, 0.4925, 0.824], ["O", 0.8537, 0.6988, 0.9624], ["O", 0.0025, 0.2386, 0.9139], ["O", 0.6821, 0.7631, 0.8104], ["O", 0.3311, 0.459, 0.6667], ["O", 0.4934, 0.2908, 0.6642], ["Dy", 0.8152, 0.5037, 0.9451], ["O", 0.3525, 0.6898, 0.6126], ["O", 0.8159, 0.2048, 0.6093], ["O", 0.7407, 0.9599, 0.7613], ["Dy", 0.9939, 0.6359, 0.6392], ["O", 0.318, 0.7326, 0.7699], ["La", 0.4685, 0.1873, 0.9369], ["O", 0.3286, 0.2718, 0.9107], ["Dy", 0.1697, 0.2895, 0.6947], ["O", 0.1788, 0.3312, 0.6115], ["O", 0.4391, 0.733, 0.844], ["O", 0.5219, 0.4873, 0.6123], ["Dy", 0.4619, 0.5058, 0.9147], ["O", 0.5247, 0.6504, 0.7504], ["Dy", 0.7328, 0.9777, 0.8113], ["La", 0.53, 0.8767, 0.6409], ["O", 0.9644, 0.0081, 0.965], ["O", 0.6696, 0.3111, 0.9634], ["Dy", 0.1774, 0.6655, 0.7072], ["O", 0.7818, 0.2411, 0.7286], ["O", 0.0132, 0.3389, 0.8597], ["O", 0.2202, 0.4179, 0.8135], ["O", 0.8601, 0.6289, 0.79], ["Dy", 0.8551, 0.3268, 0.6872], ["La", 0.6268, 0.2553, 0.6317], ["Dy", 0.1254, 0.1554, 0.937], ["O", 0.7113, 0.3275, 0.7922], ["Dy", 0.7849, 0.7753, 0.634], ["O", 0.6509, 0.8252, 0.6096], ["La", 0.9817, 0.1078, 0.8743], ["La", 0.2024, 0.0127, 0.7545], ["O", 0.0181, 0.4154, 0.7681], ["La", 0.1058, 0.4618, 0.9311], ["O", 0.5409, 0.2062, 0.8918], ["O", 0.5148, 0.0162, 0.6111], ["O", 0.7775, 0.9561, 0.657], ["O", 0.0115, 0.953, 0.7887]]}, "definitions": "The barrier for holes is the channel's valence edge less the insulator's, and that for electrons is the insulator's conduction edge less the channel's. By our own rule, the glass's valence edge passes over one filled level for every 20 anions, which in oxides usually puts it 0.2 to 0.7 eV under the highest, and with nitrogen can put it further. Its conduction edge passes over up to as many empty levels that are spread over fewer than ten atoms.", "run_times": ["r²SCAN and HSE06 on the channel's crystal in our DFT code (4 atoms): 11 s on 16 vCPUs (Intel Xeon).", "melt, quench and vibrations of the glass with PET-MAD, 6 runs (95 atoms): 1,650 to 1,878 s each on 4 vCPUs (AMD EPYC).", "r²SCAN relaxation of the glass in our DFT code, 6 runs (95 atoms): 185 to 616 s each on 16 vCPUs (AMD EPYC, Intel Xeon).", "levels of the glass in our DFT code, once with HSE06 and twice with dielectric-dependent PBE0, 6 runs (95 atoms): 263 to 731 s each on 16 vCPUs (AMD EPYC, Intel Xeon).", "melt and quench of the insulator on the channel with PET-MAD, 10 runs (277 atoms): 744 to 3,292 s each on 16 vCPUs (AMD EPYC, Intel Xeon).", "r²SCAN relaxation of the stack in our DFT code, 10 runs (367 atoms): 502 to 929 s each on 16 vCPUs (AMD EPYC, Intel Xeon)."]}